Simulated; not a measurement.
{"formula": "V2MoRu", "space_group": "P4/mmm", "property": "orbital make-up of the electronic states", "method": {"name": "r²SCAN, with Löwdin's projections of the states", "program": "our DFT code", "known_error": "In our tests on 61 crystals, our DFT code and VASP agreed within 0.05 eV on a centre and 1 point on a share nine times in ten, but another choice of orbitals often changes a share by 10 to 60% of itself, and typically moves a centre by 0.1 eV, or by 0.3 for an early metal's d and 0.7 for a metal's p."}, "notes": ["Our DFT code projects the states on free atoms' orbitals, made orthogonal by Löwdin's method, and our own script averages over energy, so counts and shares are approximate.", "A shell's centre is the mean energy of the middle 80% of its filled states, over all its element's atoms, and its marks are the means around their 10% and 90% points. Its count includes its share of the bonds, so a formally empty shell has one too.", "Energies are from the Fermi level, and states are counted down to −12 eV, or −17 for V 3d and Mo 4d. A shell may have gaps between its marks, so its centre is a mean and needn't be a level. Weight in a distant band can pull a mark far out, and the centre too.", "Densities of states are of both spins, and are converged to about 5%, except beside narrow peaks and in dips. Those at the Fermi level are averaged over about 0.1 eV, so beside a steep edge they take in its tail.", "The rest of the states lies in shells that aren't named, such as most elements' outer s, or in no orbital, as between the atoms. Most metals' empty p shells aren't projected on, so their neighbours' counts and shares take in part of that weight."], "structure": {"cell": {"a": 4.275, "c": 3.013}, "sites": [["V", "2e", 0, 0.5, 0.5], ["Mo", "1a", 0, 0, 0], ["Ru", "1c", 0.5, 0.5, 0]], "relaxed_in": "r²SCAN", "starting_structure": "a calculated one from the Open Quantum Materials Database"}, "values": {"filled_shells": {"V 3d": {"electrons_per_atom": 3.8, "centre_eV": -2.39, "lower_mark_eV": -4.4, "upper_mark_eV": -0.8}, "Mo 4d": {"electrons_per_atom": 5.4, "centre_eV": -2.62, "lower_mark_eV": -4.6, "upper_mark_eV": -0.9}, "Ru 4d": {"electrons_per_atom": 7.3, "centre_eV": -3.36, "lower_mark_eV": -4.8, "upper_mark_eV": -1.5}}, "states_at_the_fermi_level_per_eV_per_atom": 0.37, "mean_states_per_eV_per_atom_in_ranges_from_the_fermi_level": {"−1.5 to 0 eV": 0.84, "−0.3 to 0 eV": 0.43, "0 to 0.3 eV": 0.51, "0 to 1.5 eV": 1.29}, "shares_at_the_fermi_level_percent": {"V 3d": 58, "Ru 4d": 14, "Mo 4d": 12, "the rest": 16}, "states_at_the_fermi_level_per_eV_per_atom_of_its_element": {"V 3d": 0.43, "Mo 4d": 0.19, "Ru 4d": 0.21}}, "ground_state": {"method": "r²SCAN", "program": "our DFT code", "energy_above_hull_meV_per_atom": 0, "magnetic_order": "none"}, "notes_on_the_results": {"notes": ["Within 1.5 eV of the Fermi level the density of states, per eV and atom and averaged over about 0.1 eV, is highest (1.80) at +0.95 eV. It stays above half of that from +0.33 to +1.43 eV. Within 1.5 eV of the Fermi level it is lowest (0.36) at −0.05 eV."]}, "run_times": {"this_property": ["Our DFT code, r²SCAN single point with density of states (4 atoms, 768 k-points, 4,950-point k-mesh for the density of states): 18 s on 4 vCPUs (AMD EPYC)."]}}